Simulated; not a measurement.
{"step": "cyclo[CCH(O)CHCH2CHCH]* + O* → cyclo[CCH(O)CHCHCHCH]* + OH*", "face": "Ir(211)", "about": "Part of a network of reactions for the thermal atomic layer deposition of Ir on itself. The slab was cut from the crystal at rev-vdW-DF2's lattice (a = 3.859 Å), and is 8.5 Å thick, with its lowest 50% of atoms held. It has (111) terraces three atoms wide, between (100) steps. In rev-vdW-DF2's tests of this slab with Cl, CO and an adatom, a finer k-mesh than the energies' moved an energy of adsorption by up to 0.008 eV (0.4%), a wider cell (where the site was the same) by 0.009 eV (0.5%), and more held layers by 0.02 eV (1.2%), where the percentages are of those energies' mean size.", "method": "Plane-wave PAW DFT in our DFT code. rev-vdW-DF2 made the structures and vibrations, from starts that learned potentials proposed, and r²SCAN+rVV10, optB88-vdW and RPBE are single points on those structures. optB88-vdW is close kin to rev-vdW-DF2, so their agreement shows little, and RPBE has no dispersion, so it binds large fragments too weakly. A star marks what is adsorbed. Each fragment is alone in its cell on a clean face, where a film that grows is crowded and rough. Energies are electronic, with no zero-point energy unless they say so. The slab is Ir72, with its lowest 36 atoms held, in a cell of 1.09 nm² by 25 Å, with a dipole correction. Its k-mesh is 2×2 shifted for structures and 3×3 shifted for energies, which are extrapolated from a Gaussian smearing of 0.2 eV. Each energy had a search for lower electronic states. rev-vdW-DF2's also tested for a magnet, and the other methods have spin only where it found one. Wavenumbers are with the slab held still, so by the reduced mass the stretch of a bond to one of its atoms is too low, by up to about half where that atom is much the lighter. Reactants and products are each at their lowest found, and apart, from runs that aren't among those timed here. Atoms count as bonded within 1.22 times the sum of their covalent radii plus 0.1 Å, and hollows of different stacking aren't told apart.", "search": "The learned potential PET-MAD began 18 scans and 40 guesses with the bonds half made, and refined the lowest, which it also tried at 24 other places. Another learned potential climbed from 32 copies of the lowest tops. DFT tried 4 of the lowest paths, and a lower one may exist. Moves between sites and conformers are taken to be faster than the step. One calculator jumped between all these structures, which is the likely cause of any warning on its trajectory's energy.", "known_errors": ["Against 15 barriers of small molecules on Ru, Rh, Ir and NiAl, derived from measurements (three are those of functionals that match molecular beams, one of them RPBE), the mean absolute error was 0.41 eV (46% of the mean size) in rev-vdW-DF2, 0.50 (55%) in r²SCAN+rVV10, 0.35 (39%) in optB88-vdW and 0.16 (18%) in RPBE. On average rev-vdW-DF2 put the 7 from the gas 0.56 eV (77%) too low, the 5 splittings on the surface 0.29 eV (31%) too low and the 3 recombinations 0.28 eV (22%) too high. In rev-vdW-DF2, 29 differences between them of over 0.2 eV (0.87 on average) were 58% off, and 86% had the right sign. So rev-vdW-DF2 missed our pass mark (0.2 eV and 25%, with differences under 50% off and 85% right in sign). RPBE met it. Trends between faces are barely tested. No measured case had a halogen, a precursor or a large ligand, or was on Mo or a silicide.", "A random 162 steps were searched again on PET-MAD alone, about three times as hard and from another seed. In rev-vdW-DF2 its top was over 0.1 eV lower (about 14% of a typical barrier) in 24, and that much higher in 11. Only 10 of the lower ones were converged saddles that lead to the products, and those were at most 0.5 eV lower.", "As a test of the program alone, VASP made r²SCAN+rVV10 single points on the same structures for 1099 steps of smaller fragments without spin. Its barriers differed from our DFT code's by a mean 0.004 eV (0.6% of their mean size), and by at most 0.03."], "outcome": "The top is a saddle that was converged on DFT's forces, with a negative curvature along its mode. DFT relaxations from its two sides gave the structures before and after it. Those could stop at 0.05 eV/Å, so either may be a shelf and no true minimum.", "top_above_the_reactants_eV": {"rev-vdW-DF2": 1.35, "r²SCAN+rVV10": 1.44, "optB88-vdW": 1.38, "RPBE": 1.43, "range": "0.09 eV, 6% of their mean size (0.09 eV without RPBE)"}, "reaction_energy_eV": {"rev-vdW-DF2": -0.1, "r²SCAN+rVV10": -0.06, "optB88-vdW": -0.04, "RPBE": -0.2, "range": "0.16 eV, of values near zero (0.06 eV without RPBE)", "signs": "agree"}, "rates": {"about": "By transition-state theory, at kT/h over the highest in free energy of the top and the two sides, with no tunnelling, diffusion or count of equivalent paths. Where two fragments meet, a constant is per site, and is to be multiplied by both coverages. The adsorbate's atoms vibrate harmonically on a rigid slab, with imaginary modes and those under 50 cm⁻¹ raised to that, which understates the entropy of what is loosely bound.", "°C": [200, 300, 400], "forward": {"rev-vdW-DF2_zero_point_change_to_the_top_eV": -0.16, "rev-vdW-DF2_prefactor_over_the_top_at_300_°C_per_s": "1.1e+13", "log10_rate_constant_per_s": {"rev-vdW-DF2": [0.4, 2.6, 4.2], "r²SCAN+rVV10": [-0.7, 1.8, 3.5], "optB88-vdW": [0.0, 2.3, 4.0], "RPBE": [-0.5, 1.9, 3.6], "range": [1.1, 0.8, 0.7], "range_without_RPBE": [1.1, 0.8, 0.7]}}, "backward": {"rev-vdW-DF2_zero_point_change_to_the_top_eV": -0.1, "rev-vdW-DF2_prefactor_over_the_top_at_300_°C_per_s": "5.2e+12", "log10_rate_constant_per_s": {"rev-vdW-DF2": [-1.6, 0.9, 2.7], "r²SCAN+rVV10": [-2.3, 0.4, 2.2], "optB88-vdW": [-1.3, 1.1, 2.9], "RPBE": [-3.6, -0.7, 1.3], "range": [2.3, 1.8, 1.6], "range_without_RPBE": [1.0, 0.7, 0.7]}}}, "in_rev-vdW-DF2": {"apart": {"cyclo[CCH(O)CHCH2CHCH]*": "O to 2 Ir; C to 2 Ir; C to 1 Ir (×3)", "O*": "O to 2 Ir", "OH*": "O to 2 Ir", "cyclo[CCH(O)CHCHCHCH]*": "O to 1 Ir; C to 2 Ir; C to 1 Ir (×4)"}, "along_the_path": {"before": {"eV_against_the_top_on_the_structures_mesh": -1.28, "parting_C9–H10_Å": 1.1, "forming_H10–O14_Å": 2.27, "bonded": "O to 2 Ir (×2); C to 2 Ir; C to 1 Ir (×3)"}, "top": {"eV_against_the_top_on_the_structures_mesh": 0.0, "parting_C9–H10_Å": 1.44, "forming_H10–O14_Å": 1.18, "bonded": "O to 2 Ir (×2); C to 2 Ir; C to 1 Ir (×3)"}, "after": {"eV_against_the_top_on_the_structures_mesh": -1.04, "parting_C9–H10_Å": 2.6, "forming_H10–O14_Å": 0.98, "bonded": "O to 2 Ir (×2); C to 2 Ir; C to 1 Ir (×4)"}}, "at_the_top": {"bonds_to_the_slab_Å": {"O1–Ir(s)": [2.06, 2.14], "C4–Ir(s)": [2.09, 2.09], "C5–Ir(s)": [2.26], "C7–Ir(s)": [2.37], "C12–Ir(s)": [2.19], "O14–Ir(s)": [2.02, 2.06]}, "own_bonds_Å": {"O1–C2": 1.43, "C2–C4": 1.52, "C4–C5": 1.49, "C5–C7": 1.44, "C7–C9": 1.45, "C2–C12": 1.53, "C9–C12": 1.47, "H10–O14": 1.18}, "bader_charge_e": -1.28, "bader_charges_e": {"O1": -0.93, "C2": 0.49, "C4": -0.23, "C5": -0.09, "C7": -0.06, "C9": -0.14, "C12": -0.1, "O14": -0.87}, "work_function_eV": {"clean": 5.53, "with_it": 4.85}, "d_band_centre_of_the_bonded_atoms_when_clean_eV": -2.08, "largest_move_of_a_slab_atom_Å": 0.26, "wavenumbers_cm-1": "1493i 124 190 214 270 304 311 334 381 414 467 483 507 537 567 576 680 785 805 860 905 913 932 958 974 1017 1044 1056 1139 1164 1176 1240 1266 1274 1296 1352 1386 2856 2934 2960 2967 3066", "structure_Å": "O1 0.00 0.00 0.73; C2 -0.58 1.13 1.37; H3 -0.84 0.80 2.40; C4 -1.83 1.69 0.70; C5 -2.15 3.09 1.11; H6 -3.22 3.32 1.23; C7 -1.21 3.92 1.82; H8 -1.63 4.76 2.39; C9 0.08 3.39 2.20; H10 1.28 4.15 1.97; H11 0.30 3.44 3.28; C12 0.50 2.21 1.43; H13 1.43 1.76 1.82; O14 2.24 4.67 1.53; Ir(s) 0.48 0.29 -1.34; Ir(s) -1.10 -1.59 0.03; Ir(s) -1.66 1.96 -1.36; Ir(s) -3.18 0.25 0.01; Ir(s) -1.37 4.50 -0.46; Ir(s) 0.82 2.84 -0.64; Ir(s) 1.12 5.51 0.03; Ir(s) 3.24 3.67 0.09"}}, "run_times": ["a search for a fragment's poses with the learned potential PET-MAD (85 atoms): 599 s on 16 vCPUs (AMD EPYC).", "a search for a step's saddles with the learned potential PET-MAD (86 atoms): 1,033 s on 16 vCPUs (Intel Xeon).", "rev-vdW-DF2 search for a saddle and its ends in our DFT code, with the learned potential PET-MAD choosing the steps, 2 runs (86 atoms): 3,015 to 4,000 s each on 16 vCPUs (Intel Xeon).", "rev-vdW-DF2 relaxation of a slab in our DFT code (72 atoms): 37 s on 16 vCPUs (AMD EPYC).", "rev-vdW-DF2 single point on a slab in our DFT code, with a search for lower electronic states, 3 runs (72 to 86 atoms): 23 to 529 s each on 16 vCPUs (AMD EPYC, Intel Xeon).", "r²SCAN+rVV10 single point on a slab in our DFT code, with a search for lower electronic states, 2 runs (72 to 86 atoms): 120 to 263 s each on 16 vCPUs (AMD EPYC, Intel Xeon).", "optB88-vdW single point on a slab in our DFT code, with a search for lower electronic states, 2 runs (72 to 86 atoms): 48 to 117 s each on 16 vCPUs (AMD EPYC, Intel Xeon).", "RPBE single point on a slab in our DFT code, with a search for lower electronic states, 2 runs (72 to 86 atoms): 37 to 72 s each on 16 vCPUs (AMD EPYC, Intel Xeon).", "searches for saddles and their ends with a learned potential, and not DFT (86 atoms): 19 s on one shared H100.", "rev-vdW-DF2 force constants of an adsorbate by finite differences in our DFT code, 3 runs (86 atoms): 480 to 739 s each on 16 vCPUs (AMD EPYC)."]}